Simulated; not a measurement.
{"material": "CoAl(110) on YSi(010) (CrB structure)", "family": "metal films on silicides and a germanide", "design": {"metal": "CoAl(110)", "substrate": "YSi(010)"}, "interface": "CoAl(110) on YSi(010) (CrB structure)", "metal_structure": "caesium chloride", "model": "A clean film on a clean face, at 0 K. It is strained to a common cell with at least six of its atoms to a layer, and never to a smaller one or a multiple of that, even where the two lattices match, so it usually meets the face at many different sites. The work of adhesion is the work to part them, or twice the metal's surface energy if that is less. The contact angle follows from it by the Young–Dupré equation.", "method": "r²SCAN+rVV10 with PAW at 450 eV, in the DFT code. The learned potential PET-MAD searched for the face's reconstruction and the film's placing, and DFT relaxed the lowest that it found, with the ceramic's lower half held and the film's outer layers rigid. There is no dipole correction. Each material's crystal and surface energy, and an insulator's band edges, were calculated once beforehand, and aren't among this design's timed runs.", "check_against_measurements": {"summary": "No measurement of wetting was found for these crystals, so the values are unchecked. On insulating oxides and halides, the same method's changes were 0.73 J/m² off, against 0.84 for predicting none.", "properties": {}}, "warnings": ["The film is perfectly ordered, and none of its elements is let gather at a face. Its contact angle is only formal."], "work_of_adhesion_J_per_m2": 2.42, "work_to_part_J_per_m2": 2.42, "work_to_part_before_sides_relax_J_per_m2": 2.81, "work_to_part_by_PET_MAD_J_per_m2": 2.13, "given_back_as_sides_relax_J_per_m2": {"film": 0.34, "ceramic": 0.05}, "contact_angle_degrees": 96, "metal_surface_energy_J_per_m2": 2.67, "ceramic_surface_energy_mean_of_both_faces_J_per_m2": 1.23, "first_layer_above_highest_ceramic_atom_angstrom": 2.36, "first_layer_to_nearest_ceramic_atom": {"Al–Y": {"least_angstrom": 2.97, "mean_angstrom": 3.05, "film_atoms": 7, "film_atoms_near_the_least": 7, "near_means_within_angstrom": 0.35}, "Al–Si": {"least_angstrom": 3.56, "mean_angstrom": 3.59, "film_atoms": 7, "film_atoms_near_the_least": 7, "near_means_within_angstrom": 0.35}, "Co–Y": {"least_angstrom": 2.55, "mean_angstrom": 2.9, "film_atoms": 7, "film_atoms_near_the_least": 4, "near_means_within_angstrom": 0.35}, "Co–Si": {"least_angstrom": 2.61, "mean_angstrom": 3.5, "film_atoms": 7, "film_atoms_near_the_least": 1, "near_means_within_angstrom": 0.35}}, "in_the_top_angstrom_of_a_cell_of_the_bare_face": "1 Y and 1 Si", "area_angstrom2": 81.9, "film_principal_strains": [0.0404, 0.0019], "angle_as_laid_between_film_shortest_in_plane_bond_and_face_shortest_repeat_degrees": 13.9, "k_mesh": [3, 3, 1], "crystals": ["YSi is indexed in Cmcm, with a = 4.275 Å, b = 10.536 Å, c = 3.833 Å, as DFT relaxed it. It started from the Materials Project's entry mp-9972, which PET-MAD relaxed first.", "CoAl is indexed in Pm-3m, with a = 2.818 Å, as DFT relaxed it. It started from the Materials Project's entry mp-284, which PET-MAD relaxed first."], "structure_relaxed_by_PET_MAD": {"cell_angstrom": [[-4.275, -7.666, 0.0], [8.55, -3.833, 0.0], [0.0, 0.0, 27.581]], "elements": ["Y", "Y", "Y", "Y", "Y", "Si", "Si", "Si", "Si", "Si", "Si", "Si", "Si", "Si", "Si", "Y", "Y", "Y", "Y", "Y", "Y", "Y", "Y", "Y", "Y", "Si", "Si", "Si", "Si", "Si", "Si", "Si", "Si", "Si", "Si", "Y", "Y", "Y", "Y", "Y", "Al", "Al", "Al", "Al", "Al", "Al", "Al", "Co", "Co", "Co", "Co", "Co", "Co", "Co", "Al", "Al", "Al", "Al", "Al", "Al", "Al", "Co", "Co", "Co", "Co", "Co", "Co", "Co", "Al", "Al", "Al", "Al", "Al", "Al", "Al", "Co", "Co", "Co", "Co", "Co", "Co", "Co", "Al", "Al", "Al", "Al", "Al", "Al", "Al", "Co", "Co", "Co", "Co", "Co", "Co", "Co"], "positions_angstrom": [[4.275, -4.792, 5.5], [-0.0, -4.792, 5.5], [-0.0, -8.625, 5.5], [-0.0, -0.958, 5.5], [4.275, -8.625, 5.5], [2.137, -6.708, 6.094], [-2.138, -6.708, 6.094], [2.137, -2.875, 6.094], [6.412, -6.708, 6.094], [6.412, -2.875, 6.094], [2.137, -4.791, 7.699], [-2.138, -4.791, 7.699], [-2.138, -8.624, 7.699], [6.412, -4.791, 7.699], [2.137, -8.624, 7.699], [4.275, -6.708, 8.384], [-0.0, -6.708, 8.384], [4.275, -2.875, 8.384], [-0.0, -2.875, 8.384], [4.275, -10.541, 8.384], [2.142, -4.77, 10.698], [-2.138, -4.795, 10.678], [2.144, -0.978, 10.738], [6.406, -4.784, 10.74], [2.131, -8.655, 10.695], [4.265, -6.698, 11.357], [0.006, -6.727, 11.357], [4.275, -2.881, 11.452], [-0.013, -2.845, 11.397], [4.286, -10.582, 11.397], [4.264, -4.8, 13.022], [-0.008, -4.792, 12.841], [0.011, -8.63, 13.019], [-0.0, -0.966, 13.092], [4.279, -8.634, 12.835], [2.136, -6.714, 13.602], [-2.079, -6.67, 13.677], [2.07, -2.925, 13.775], [6.352, -6.763, 13.682], [6.484, -2.836, 13.775], [3.754, -14.956, 16.124], [6.746, -12.224, 16.162], [5.472, -17.066, 16.152], [8.571, -14.385, 16.119], [11.681, -11.704, 16.138], [10.401, -16.544, 16.168], [13.394, -13.815, 16.134], [7.285, -9.745, 16.179], [6.164, -14.656, 16.296], [9.217, -11.903, 15.958], [7.938, -16.867, 15.953], [10.983, -14.112, 16.295], [9.868, -19.027, 16.187], [4.298, -12.466, 15.704], [6.435, -8.638, 18.12], [5.181, -13.527, 18.091], [8.276, -10.843, 18.066], [7.08, -15.796, 18.108], [10.062, -12.976, 18.108], [8.866, -17.929, 18.066], [11.96, -15.246, 18.091], [4.608, -16.024, 18.153], [7.646, -13.296, 18.143], [10.71, -10.554, 18.116], [9.497, -15.477, 18.144], [12.535, -12.748, 18.153], [11.32, -17.676, 18.134], [5.824, -11.098, 18.136], [3.686, -14.935, 20.089], [6.74, -12.197, 20.089], [5.518, -17.125, 20.089], [8.572, -14.387, 20.089], [11.626, -11.649, 20.089], [10.404, -16.577, 20.089], [13.458, -13.84, 20.089], [7.35, -9.733, 20.089], [6.129, -14.661, 20.089], [9.183, -11.923, 20.089], [7.961, -16.851, 20.089], [11.015, -14.113, 20.089], [9.793, -19.042, 20.089], [4.297, -12.47, 20.089], [6.434, -8.637, 22.081], [5.213, -13.566, 22.081], [8.266, -10.828, 22.081], [7.045, -15.756, 22.081], [10.099, -13.018, 22.081], [8.877, -17.946, 22.081], [11.931, -15.208, 22.081], [4.602, -16.03, 22.081], [7.656, -13.292, 22.081], [10.709, -10.554, 22.081], [9.488, -15.482, 22.081], [12.542, -12.744, 22.081], [11.32, -17.673, 22.081], [5.824, -11.102, 22.081]]}, "structure_relaxed_by_DFT": {"cell_angstrom": [[-4.275, -7.666, 0.0], [8.55, -3.833, 0.0], [0.0, 0.0, 27.581]], "elements": ["Y", "Y", "Y", "Y", "Y", "Si", "Si", "Si", "Si", "Si", "Si", "Si", "Si", "Si", "Si", "Y", "Y", "Y", "Y", "Y", "Y", "Y", "Y", "Y", "Y", "Si", "Si", "Si", "Si", "Si", "Si", "Si", "Si", "Si", "Si", "Y", "Y", "Y", "Y", "Y", "Al", "Al", "Al", "Al", "Al", "Al", "Al", "Co", "Co", "Co", "Co", "Co", "Co", "Co", "Al", "Al", "Al", "Al", "Al", "Al", "Al", "Co", "Co", "Co", "Co", "Co", "Co", "Co", "Al", "Al", "Al", "Al", "Al", "Al", "Al", "Co", "Co", "Co", "Co", "Co", "Co", "Co", "Al", "Al", "Al", "Al", "Al", "Al", "Al", "Co", "Co", "Co", "Co", "Co", "Co", "Co"], "positions_angstrom": [[4.275, -4.792, 5.5], [-0.0, -4.792, 5.5], [-0.0, -8.625, 5.5], [-0.0, -0.958, 5.5], [4.275, -8.625, 5.5], [2.137, -6.708, 6.094], [-2.138, -6.708, 6.094], [2.137, -2.875, 6.094], [6.412, -6.708, 6.094], [6.412, -2.875, 6.094], [2.137, -4.791, 7.699], [-2.138, -4.791, 7.699], [-2.138, -8.624, 7.699], [6.412, -4.791, 7.699], [2.137, -8.624, 7.699], [4.275, -6.708, 8.384], [0.0, -6.708, 8.384], [4.275, -2.875, 8.384], [0.0, -2.875, 8.384], [4.275, -10.541, 8.384], [2.14, -4.774, 10.691], [-2.134, -4.795, 10.663], [2.148, -0.978, 10.736], [6.41, -4.781, 10.737], [2.142, -8.65, 10.689], [4.274, -6.699, 11.352], [0.009, -6.725, 11.352], [4.28, -2.88, 11.451], [-0.007, -2.848, 11.4], [4.29, -10.578, 11.399], [4.276, -4.793, 13.019], [-0.0, -4.784, 12.849], [0.01, -8.636, 13.016], [0.006, -0.965, 13.09], [4.284, -8.641, 12.847], [2.141, -6.714, 13.565], [-2.075, -6.662, 13.624], [2.086, -2.927, 13.727], [6.36, -6.768, 13.627], [6.478, -2.834, 13.726], [3.759, -14.936, 16.1], [6.735, -12.224, 16.139], [5.47, -17.059, 16.131], [8.566, -14.38, 16.089], [11.666, -11.697, 16.127], [10.402, -16.536, 16.14], [13.375, -13.822, 16.104], [7.256, -9.71, 16.138], [6.17, -14.66, 16.257], [9.208, -11.893, 15.933], [7.93, -16.865, 15.926], [10.962, -14.099, 16.255], [9.88, -19.05, 16.141], [4.292, -12.461, 15.702], [6.431, -8.632, 18.099], [5.191, -13.532, 18.064], [8.265, -10.827, 18.03], [7.072, -15.788, 18.081], [10.065, -12.973, 18.082], [8.872, -17.933, 18.031], [11.945, -15.229, 18.063], [4.599, -16.019, 18.123], [7.653, -13.281, 18.107], [10.706, -10.548, 18.077], [9.483, -15.48, 18.107], [12.536, -12.741, 18.122], [11.328, -17.66, 18.094], [5.809, -11.102, 18.093], [3.682, -14.929, 20.055], [6.736, -12.191, 20.055], [5.515, -17.119, 20.055], [8.568, -14.381, 20.055], [11.622, -11.643, 20.055], [10.4, -16.572, 20.055], [13.454, -13.834, 20.055], [7.347, -9.727, 20.055], [6.125, -14.655, 20.055], [9.179, -11.917, 20.055], [7.958, -16.845, 20.055], [11.011, -14.108, 20.055], [9.79, -19.036, 20.055], [4.293, -12.465, 20.055], [6.431, -8.632, 22.048], [5.209, -13.56, 22.048], [8.263, -10.822, 22.048], [7.041, -15.75, 22.048], [10.095, -13.012, 22.048], [8.874, -17.941, 22.048], [11.927, -15.203, 22.048], [4.598, -16.024, 22.048], [7.652, -13.286, 22.048], [10.706, -10.548, 22.048], [9.484, -15.476, 22.048], [12.538, -12.738, 22.048], [11.316, -17.667, 22.048], [5.82, -11.096, 22.048]]}, "run_times": ["search of a film's placings with PET-MAD (96 atoms): 44 s on 16 vCPUs (AMD EPYC).", "r²SCAN+rVV10 relaxation of a slab, 5 runs (40 to 96 atoms): 50 to 516 s each on 16 vCPUs (AMD EPYC, Intel Xeon)."]}